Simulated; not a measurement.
{"material": "amorphous Al₆₈Si₃₂ oxide", "family": "amorphous high-κ oxides", "design": {"base": "Al", "second": "Si", "second_percent": 32, "third": null, "third_percent": 0, "fourth": null, "fourth_percent": 0, "nitrogen": 0}, "nominal_atomic_percent": {"Al": 25.56, "O": 62.41, "Si": 12.03}, "method": "The learned potential PET-MAD-S 1.6 cooled 6 melts of about 100 atoms (starting temperature 3700 to 4400 K) at 81 to 96 K/ps, with its pressure corrected to DFT's, to 45% of their starting temperature, and then to 300 K in a few ps. r²SCAN+rVV10 then relaxed each glass's atoms and volume at 0 K. Springs kept the hot anions from pairing. So fast a quench leaves more disorder than a real glass has, and the composition may really crystallise or unmix. VASP then calculated the cells in r²SCAN+rVV10 at one k-point, without spin. A cell counts as relaxed if no force is over 0.15 eV/Å. A learned potential proposes how the ions follow a strain or a field, and directions in which it slides are pinned. That can leave one cell's modulus a fifth too high. The moduli are Voigt's averages, an upper bound. Neighbours are counted within 1.32 times the cation's usual distance to its three nearest anions, and their means are over the cations. The mean bond length averages each kind of bond's median. The formation energy is from the elements' crystals and molecules, whose runs had their own cutoff and k-meshes, with no correction. The electrons' responses are plain r²SCAN's. The spectrum is of independent electrons on a finer mesh, with the empty bands raised by HSE06's shift. Tauc's line is fitted where α is 30,000 to 200,000 per cm, and no gap is given where it ends well below the cells' lowest transitions. The index is at 633 nm, from ε∞ in a finite field, with that spectrum's dispersion.", "check_against_measurements": {"summary": "Against measurements on dense films and bulk glasses of oxides and oxynitrides, this method's mean error, and its root-mean-square error in a change, were: density 1% low and 5% (45 cases); Young's modulus 18% low and 21% (29 cases); index 1% high and 3% (34 cases); dielectric constant κ 3% low and 37% (76 cases); Tauc gap 13% low and 23% (31 cases, and 1 with no value). Over amorphous materials of all sorts, they were 1% high and 2% for 50 bond lengths, and 1% high and 13% for 53 coordination numbers. No formation energy or thermal conductivity was compared.", "properties": {"density": {"bar": "met", "least_change_taken_as_resolved": "12%"}, "Young's modulus": {"bar": "missed, with an error in a change of 21% (23% among films), against a bar of 11% and 64% for predicting no change", "least_change_taken_as_resolved": "26%"}, "refractive index": {"bar": "missed, with an error in a change of 4.1% among films, against a bar of 3.5% and 19% for predicting no change", "least_change_taken_as_resolved": "7%"}, "dielectric constant κ": {"bar": "missed, with an error in a change of 37% (45% among films), against a bar of 15% and 90% for predicting no change", "least_change_taken_as_resolved": "57%"}, "Tauc gap": {"bar": "missed, with an error in a change of 23%, against a bar of 9% and 39% for predicting no change", "least_change_taken_as_resolved": "26%"}, "mean bond length": {"bar": "missed, with an error in a change of 2.7% among films, against a bar of 2% and 22% for predicting no change", "least_change_taken_as_resolved": "4%"}, "mean coordination number": {"bar": "missed, with an error in a change of 13% (15% among films), against a bar of 10% and 69% for predicting no change", "least_change_taken_as_resolved": "17%"}}}, "density_g_per_cm3": {"mean": 2.846, "standard_error": 0.04, "cells": 6}, "youngs_modulus_gpa": {"mean": 117.81, "standard_error": 6.126, "cells": 6}, "refractive_index": {"mean": 1.617, "standard_error": 0.004, "cells": 4}, "static_dielectric_constant": {"mean": 7.286, "standard_error": 0.323, "cells": 4}, "tauc_gap_ev": {"mean": 5.93, "standard_error": 0.061, "cells": 4}, "mean_coordination": {"mean": 4.345, "standard_error": 0.041, "cells": 6}, "mean_bond_length_angstrom": {"mean": 1.754, "standard_error": 0.003, "cells": 6}, "formation_energy_ev_per_atom": {"mean": -3.091, "standard_error": 0.004, "cells": 6}, "reuss_lower_bound_on_youngs_modulus_gpa": 108.398, "neighbours": {"Al": {"O": {"number": 4.494, "median_distance_angstrom": 1.807}}, "O": {"Al": {"number": 1.845, "median_distance_angstrom": 1.807}, "Si": {"number": 0.773, "median_distance_angstrom": 1.626}}, "Si": {"O": {"number": 4.028, "median_distance_angstrom": 1.626}}}, "spectrum": {"note": "Near and below the gap it includes the defect states that so fast a quench leaves.", "photon_energy_ev": [4.9, 5.4, 5.9, 6.4, 6.9, 7.4, 7.9, 8.4, 8.9], "epsilon_2": [0.0, 0.003, 0.013, 0.067, 0.145, 0.286, 0.455, 0.678, 0.834]}, "notes_on_the_results": {"remarks": ["HSE06's highest filled and lowest empty levels at Γ, which may be a defect's, lie 5.27, 5.59, 5.70, 5.35 eV apart in the cells. It puts the six levels on each side of the gap 1.16 eV further apart, on average, than r²SCAN does.", "Tauc's line is fitted to the cells' mean r²SCAN spectrum of independent electrons, raised by that much, where α is 30,000 to 200,000 cm⁻¹. α first reaches 10,000 cm⁻¹ at 6.35 eV and 100,000 cm⁻¹ at 7.95 eV.", "The cells' own indices are 1.627, 1.606, 1.622, 1.615, and those cells' mean density is 2.894 g/cm³."]}, "run_times": ["melt and quench on the learned potential PET-MAD-S 1.6, 3 runs (101 atoms): 3,037 to 3,543 s each on 4 vCPUs (Intel Xeon).", "r²SCAN+rVV10 relaxation in VASP, 6 runs (96 to 101 atoms): 152 to 257 s each on 16 vCPUs (AMD EPYC, Intel Xeon).", "r²SCAN response to a field in VASP, 4 runs (96 to 101 atoms): 457 to 844 s each on 16 vCPUs (AMD EPYC, Intel Xeon).", "r²SCAN+rVV10 force constants in VASP, 4 runs (96 to 101 atoms): 263 to 536 s each on 16 vCPUs (AMD EPYC).", "r²SCAN+rVV10 elastic constants in VASP, 6 runs (96 to 101 atoms): 475 to 1,130 s each on 16 vCPUs (AMD EPYC).", "HSE06 levels in VASP, 4 runs (96 to 101 atoms): 110 to 150 s each on 16 vCPUs (AMD EPYC).", "r²SCAN optical spectrum in VASP, 4 runs (96 to 101 atoms): 323 to 640 s each on 16 vCPUs (AMD EPYC, Intel Xeon).", "r²SCAN response to a field in VASP (again, by damped steps, as the Born charges had missed their sum rule) (101 atoms): 939 s on 16 vCPUs (Intel Xeon).", "melt and quench on the learned potential PET-MAD-S 1.6 (with VASP's single points, to correct its pressure), 3 runs (96 to 101 atoms): 6,021 to 6,425 s each on 4 vCPUs (AMD EPYC)."]}